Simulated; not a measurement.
{"formula": "CsAs4O6I", "space_group": "P6/mmm", "property": "relaxed structure and formation energy", "method": {"name": "r²SCAN+rVV10", "program": "dft", "known_error": "On layered crystals in our tests, it missed measured formation enthalpies by 0.08 eV per atom and volumes by 1.9% on average. Its competing phases and elements may have used any of our builds. Put on one zero, their energies agreed within 0.13 meV per atom in nine of ten, but about one magnetic run in fifty ended in another state."}, "notes": ["A learned potential took the relaxation's first steps, and DFT finished it. No distortion of lower symmetry was looked for, except any that an order of spins or orbitals brings, so the crystal may be unstable against one.", "The values with spin–orbit coupling rest on a further run, with no atom moved. All the others leave it out.", "The hull is built from a list of measured and predicted phases of these elements, in the same method. Most of those were relaxed by a learned potential and then loosely by DFT, which in a few left the potential's cell as it was.", "Our list of phases has no other structure of this formula, so none was compared.", "The gap in r²SCAN+rVV10 is typically 20 to 30% too narrow, by our tests."], "values": {"formation_energy_eV_per_atom": -1.424, "energy_above_hull_meV_per_atom": 0, "cohesive_energy_eV_per_atom": 4.05, "band_gap_eV": 2.97, "gap_is_direct": false, "least_direct_gap_eV": 3.55, "density_g_per_cm3": 4.65, "volume_Å3_per_atom": 19.5, "magnetic_order": "none", "formation_energy_with_spin_orbit_eV_per_atom": -1.42, "band_gap_with_spin_orbit_eV": 2.92, "least_direct_gap_with_spin_orbit_eV": 3.48, "dimensions_of_bonding": 2, "is_polar": false, "nearest_neighbours_Å": {"As–O": 1.81, "Cs–O": 3.26, "As–I": 3.62}, "neighbours": {"Cs": "12 O at 3.26 Å", "As": "3 O at 1.81 Å [AsO₃ trigonal pyramid]", "O": "2 As at 1.81 Å (115° apart) and 2 Cs at 3.26 Å", "I": "12 As at 3.62 Å"}, "lowest_mixture_of_other_formulas": [{"formula": "As2O3", "space_group": "P2_1/c", "share_of_atoms": 0.833, "formation_energy_eV_per_atom": -1.299, "structure_is_from": "the Materials Project"}, {"formula": "CsI", "space_group": "Pm-3m", "share_of_atoms": 0.167, "formation_energy_eV_per_atom": -1.802, "structure_is_from": "the Materials Project"}], "energy_above_that_mixture_meV_per_atom": -41}, "structure": {"cell": {"a": 5.3, "c": 9.621}, "sites": [["Cs", "1a", 0, 0, 0], ["As", "4h", "1/3", "2/3", 0.2981], ["O", "6i", 0.5, 0, 0.1973], ["I", "1b", 0, 0, 0.5]], "relaxed_in": "r²SCAN+rVV10", "before_relaxation": {"source": "a calculated one, made by putting other elements into a structure from the Materials Project or the Crystallography Open Database and relaxing it with the learned potential PET-OMat", "space_group": "P6/mmm", "cell": {"a": 5.393, "c": 10.216}, "sites": [["Cs", "1a", 0, 0, 0], ["As", "4h", "1/3", "2/3", 0.299], ["O", "6i", 0.5, 0, 0.2019], ["I", "1b", 0, 0, 0.5]]}}, "notes_on_the_results": {"notes": ["Through its 3 O, As shares corners with 3 As (As–O–As 115°). That count leaves out Cs and I.", "The strongest bonds, judged by their lengths, form layers and single I atoms, and the shortest contact between those is As–I at 3.62 Å.", "The formation energy is relative to bcc Cs, grey As, O₂ molecules and solid I₂.", "The relaxed crystal is itself among the listed phases, one from Alexandria.", "No moments survive from a start with parallel spins.", "The band gap is indirect, from L to Γ. The least direct gap lies at Γ."]}, "run_times": {"relaxation_and_ground_state": ["r²SCAN+rVV10 single point, 2 runs (12 atoms): 5 s (32 k-points) and 10 s (75 k-points, spin-polarised) on 4 vCPUs (AMD EPYC).", "r²SCAN+rVV10 relaxation (12 atoms, 75 k-points, 7 steps): 20 s on 4 vCPUs (AMD EPYC).", "r²SCAN+rVV10 relaxation (12 atoms, 196 k-points, 2 steps): 7 s on 16 vCPUs (AMD EPYC).", "r²SCAN+rVV10 single point with band energies (12 atoms, 75 k-points, bands at 49 k-points): 6 s on 16 vCPUs (AMD EPYC).", "r²SCAN+rVV10 single point with band energies (12 atoms, 75 k-points, bands at 17 k-points): 7 s on 4 vCPUs (AMD EPYC).", "r²SCAN+rVV10+SOC single point with band energies (12 atoms, 32 k-points, bands at 9 k-points): 7 s on 16 vCPUs (AMD EPYC).", "Together these used 8.1 vCPU-minutes."]}}